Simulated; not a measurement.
{"formula": "CsNa3PbO4", "space_group": "P-1", "property": "effective masses", "method": {"name": "r²SCAN without spin–orbit coupling or phonons, as the bare bands' conductivity masses, averaged over each edge's carriers at 300 K", "program": "The DFT code and BoltzTraP2 26.3.1", "known_error": "We have no test on bands as narrow as its holes', whose masses depend strongly on the functional, and whose real carriers often hop as small polarons, while in our tests the electrons' masses of 12 semiconductors were 8% off HSE06's."}, "notes": ["A carrier's mass is the harmonic mean over directions.", "The distance to the next band is the least at one k-point, among the states within 0.1 eV of the edge.", "A density-of-states mass gives the effective density of states at 300 K, and can lie under the conductivity mass where a band isn't parabolic.", "The remaining notes are on the crystal's structure and ground state.", "The gap in r²SCAN is typically 20 to 30% too narrow, by our tests."], "caution": "Some of these results are doubtful; see the notes after them.", "values": {"electron_mass_mₑ": 0.51, "electron_masses_by_direction_mₑ": {"at 9° from [011]": 0.53, "across that direction": 0.5}, "electron_density_of_states_mass_mₑ": 0.49, "effective_density_of_conduction_states_at_300_K_per_cm3": 8.7e+18, "conduction_bottom_at": "Γ", "distance_to_the_next_conduction_band_eV": 0.77, "hole_mass_mₑ": 20, "hole_masses_by_direction_mₑ": {"at 24° from [1−10]": 15, "at 8° from [110]": 22, "at 9° from the normal to the ab plane": 28}, "hole_density_of_states_mass_mₑ": 14, "effective_density_of_valence_states_at_300_K_per_cm3": 1.3e+21, "valence_top_at": "Γ", "distance_to_the_next_valence_band_eV": 0.0}, "structure": {"cell": {"a": 6.757, "b": 8.701, "c": 11.625, "alpha": 82.3, "beta": 76.21, "gamma": 79.28}, "sites": [["Cs", "2i", 0.0022, 0.3821, 0.381], ["Cs", "2i", 0.0389, 0.1412, 0.1249], ["Na", "2i", 0.1798, 0.948, 0.3935], ["Na", "2i", 0.1876, 0.4453, 0.8966], ["Na", "2i", 0.195, 0.1806, 0.647], ["Na", "2i", 0.4296, 0.0446, 0.8768], ["Na", "2i", 0.4598, 0.5687, 0.3743], ["Na", "2i", 0.4748, 0.3227, 0.1154], ["Pb", "2i", 0.1735, 0.7058, 0.1481], ["Pb", "2i", 0.4425, 0.7967, 0.6317], ["O", "2i", 0.1358, 0.201, 0.8512], ["O", "2i", 0.1681, 0.7113, 0.3273], ["O", "2i", 0.1804, 0.9403, 0.5922], ["O", "2i", 0.1846, 0.4879, 0.0895], ["O", "2i", 0.3432, 0.6134, 0.7561], ["O", "2i", 0.372, 0.8411, 0.0322], ["O", "2i", 0.3809, 0.334, 0.5051], ["O", "2i", 0.3895, 0.1106, 0.2735]], "relaxed_in": "r²SCAN", "starting_structure": "a measured one from the Crystallography Open Database"}, "ground_state": {"method": "r²SCAN", "program": "dft", "energy_above_hull_meV_per_atom": 0, "magnetic_order": "none"}, "notes_on_the_results": {"notes": ["A check of the slopes at some points suggests that the interpolation makes the holes about 10% too heavy."]}, "run_times": {"this_property": ["r²SCAN single point with band energies, 5 runs (36 atoms, 18 k-points): from 25 s (bands at 46 k-points) to 84 s (bands at 320 k-points) on 16 vCPUs, summing to 5.4 min.", "BoltzTraP2, band interpolation and Boltzmann transport (36 atoms, 24 bands, 395 irreducible k-points): 8 s on 4 vCPUs (AMD EPYC).", "Together these used 87 vCPU-minutes."]}}